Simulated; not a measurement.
{"step": "Ta((CH3)3CN)(N(CH3)2)N* → Ta((CH3)3CN)(N(CH3)2)* + N*", "face": "ε-TaN(10-11)", "about": "Part of a network of reactions for the thermal atomic layer deposition of TaN on itself. The slab was cut from the crystal at rev-vdW-DF2's lattice (a = 5.210, c = 2.913 Å), and is 9.2 Å thick, with its lowest 58% of atoms held and N outermost. In rev-vdW-DF2 it had the lowest surface energy of 12 endings with the film's own formula, of 4 low-index faces that aren't polar, each in its smallest cell. In rev-vdW-DF2's tests of this slab with Cl, CO and an adatom, a finer k-mesh than the energies' moved an energy of adsorption by up to 0.02 eV (0.7%), a wider cell (where the site was the same) by 0.006 eV (0.3%), and more held layers by 0.03 eV (1.1%), where the percentages are of those energies' mean size. Vibrations are taken on a rigid slab, so by the reduced mass the stretch of a bond to one of its N, other than H's, can be a quarter or more too low. The film is taken to be this form of the crystal, though it may grow in another, or be amorphous.", "method": "Plane-wave PAW DFT in our DFT code. rev-vdW-DF2 made the structures and vibrations, from starts that learned potentials proposed, and r²SCAN+rVV10, optB88-vdW and RPBE are single points on those structures. optB88-vdW is close kin to rev-vdW-DF2, so their agreement shows little, and RPBE has no dispersion, so it binds large fragments too weakly. A star marks what is adsorbed. Each fragment is alone in its cell on a clean face, where a film that grows is crowded and rough. Energies are electronic, with no zero-point energy unless they say so. The slab is Ta84N84, with its lowest 98 atoms held, in a cell of 1.96 nm² by 27.5 Å, with a dipole correction. Its k-mesh is 2×2 shifted for structures and 2×2 shifted for energies, which are extrapolated from a Gaussian smearing of 0.2 eV. Each energy had a search for lower electronic states. rev-vdW-DF2's also tested for a magnet, and the other methods have spin only where it found one. Wavenumbers are with the slab held still, so by the reduced mass the stretch of a bond to one of its atoms is too low, by up to about half where that atom is much the lighter. Reactants and products are each at their lowest found, and apart, from runs that aren't among those timed here. Atoms count as bonded within 1.22 times the sum of their covalent radii plus 0.1 Å, and hollows of different stacking aren't told apart.", "search": "The learned potential PET-MAD began 18 scans and 40 guesses with the bonds half made, and refined the lowest, which it also tried at 24 other places. Another learned potential climbed from 32 copies of the lowest tops. DFT tried 1 of the lowest paths, and a lower one may exist. Moves between sites and conformers are taken to be faster than the step. One calculator jumped between all these structures, which is the likely cause of any warning on its trajectory's energy.", "known_errors": ["Against 15 barriers of small molecules on Ru, Rh, Ir and NiAl, derived from measurements (three are those of functionals that match molecular beams, one of them RPBE), the mean absolute error was 0.41 eV (46% of the mean size) in rev-vdW-DF2, 0.50 (55%) in r²SCAN+rVV10, 0.35 (39%) in optB88-vdW and 0.16 (18%) in RPBE. On average rev-vdW-DF2 put the 7 from the gas 0.56 eV (77%) too low, the 5 splittings on the surface 0.29 eV (31%) too low and the 3 recombinations 0.28 eV (22%) too high. In rev-vdW-DF2, 29 differences between them of over 0.2 eV (0.87 on average) were 58% off, and 86% had the right sign. So rev-vdW-DF2 missed our pass mark (0.2 eV and 25%, with differences under 50% off and 85% right in sign). RPBE met it. Trends between faces are barely tested. No measured case had a halogen, a precursor or a large ligand, or was on Mo or a silicide.", "In all 26 whole reactions that were checked against tabulated enthalpies (of metal halides, carbonyls and RuO₄), all four methods put the way from the gaseous precursor to the film too far uphill, by a mean 1.6 to 1.9 eV a molecule (47% to 57% of the mean size). Their spread doesn't show this error, and how it's shared among the steps is unknown.", "A random 162 steps were searched again on PET-MAD alone, about three times as hard and from another seed. In rev-vdW-DF2 its top was over 0.1 eV lower (about 14% of a typical barrier) in 24, and that much higher in 11. Only 10 of the lower ones were converged saddles that lead to the products, and those were at most 0.5 eV lower.", "As a test of the program alone, VASP made r²SCAN+rVV10 single points on the same structures for 1099 steps of smaller fragments without spin. Its barriers differed from our DFT code's by a mean 0.004 eV (0.6% of their mean size), and by at most 0.03."], "outcome": "The top is a saddle that was converged on DFT's forces, with a negative curvature along its mode. DFT relaxations from its two sides gave the structures before and after it. Those could stop at 0.05 eV/Å, so either may be a shelf and no true minimum.", "top_above_the_reactants_eV": {"rev-vdW-DF2": 1.18, "r²SCAN+rVV10": 1.37, "optB88-vdW": 1.1, "RPBE": 0.97, "range": "0.40 eV, 35% of their mean size (0.27 eV without RPBE)"}, "reaction_energy_eV": {"rev-vdW-DF2": 0.65, "r²SCAN+rVV10": 0.7, "optB88-vdW": 0.5, "RPBE": 0.57, "range": "0.20 eV, 33% of their mean size (0.20 eV without RPBE)", "signs": "agree"}, "rates": {"about": "By transition-state theory, at kT/h over the highest in free energy of the top and the two sides, with no tunnelling, diffusion or count of equivalent paths. Where two fragments meet, a constant is per site, and is to be multiplied by both coverages. The adsorbate's atoms vibrate harmonically on a rigid slab, with imaginary modes and those under 50 cm⁻¹ raised to that, which understates the entropy of what is loosely bound.", "°C": [200, 300, 400], "forward": {"rev-vdW-DF2_zero_point_change_to_the_top_eV": 0.0, "rev-vdW-DF2_prefactor_over_the_top_at_300_°C_per_s": "9.0e+12", "log10_rate_constant_per_s": {"rev-vdW-DF2": [0.3, 2.6, 4.1], "r²SCAN+rVV10": [-1.7, 0.9, 2.7], "optB88-vdW": [1.2, 3.3, 4.8], "RPBE": [2.6, 4.4, 5.7], "range": [4.3, 3.5, 3.0], "range_without_RPBE": [2.9, 2.4, 2.1]}}, "backward": {"rev-vdW-DF2_zero_point_change_to_the_top_eV": -0.01, "rev-vdW-DF2_prefactor_over_the_top_at_300_°C_per_s": "1.5e+13", "log10_rate_constant_per_s": {"rev-vdW-DF2": [7.5, 8.5, 9.2], "r²SCAN+rVV10": [6.0, 7.3, 8.2], "optB88-vdW": [6.8, 8.0, 8.8], "RPBE": [8.9, 9.7, 10.2], "range": [2.9, 2.4, 2.0], "range_without_RPBE": [1.5, 1.2, 1.0]}}}, "in_rev-vdW-DF2": {"apart": {"Ta((CH3)3CN)(N(CH3)2)N*": "Ta to 2 N and 4 Ta; C to 1 Ta; H to 1 Ta; N to 2 Ta (×2)", "Ta((CH3)3CN)(N(CH3)2)*": "Ta to 1 N and 4 Ta; N to 1 Ta (×2)", "N*": "N to 3 Ta"}, "along_the_path": {"before": {"eV_against_the_top_on_the_structures_mesh": -0.94, "parting_Ta1–N25_Å": 2.01, "bonded": "Ta to 2 N and 4 Ta; N to 1 Ta; N to 2 Ta"}, "top": {"eV_against_the_top_on_the_structures_mesh": 0.0, "parting_Ta1–N25_Å": 3.05, "bonded": "Ta to 2 N and 4 Ta; N to 1 Ta; N to 3 Ta"}, "after": {"eV_against_the_top_on_the_structures_mesh": -0.11, "parting_Ta1–N25_Å": 3.51, "bonded": "Ta to 2 N and 4 Ta; N to 1 Ta; N to 3 Ta"}}, "at_the_top": {"bonds_to_the_slab_Å": {"Ta1–N(s)": [2.03, 2.07], "Ta1–Ta(s)": [2.84, 3.06, 3.28, 3.38], "N15–Ta(s)": [2.06], "N25–Ta(s)": [1.96, 2.23, 2.35]}, "own_bonds_Å": {"C2–C6": 1.54, "C6–C7": 1.53, "C6–C11": 1.53, "Ta1–N15": 2.01, "C6–N15": 1.5, "Ta1–N20": 1.98, "C16–N20": 1.45, "N20–C21": 1.46}, "bader_charge_e": -0.77, "bader_charges_e": {"Ta1": 2.09, "C2": 0.02, "C6": 0.33, "C7": 0.02, "C11": 0.0, "N15": -1.32, "C16": 0.34, "N20": -1.17, "C21": 0.33, "N25": -1.42}, "work_function_eV": {"clean": 4.27, "with_it": 3.77}, "d_band_centre_of_the_bonded_atoms_when_clean_eV": 0.92, "largest_move_of_a_slab_atom_Å": 0.21, "wavenumbers_cm-1": "104i 13 37 67 69 83 102 123 125 154 182 195 226 232 245 252 269 284 296 306 322 362 387 403 484 507 539 590 617 773 895 902 906 930 932 1008 1012 1041 1054 1109 1139 1146 1195 1211 1243 1335 1340 1368 1389 1402 1413 1416 1419 1421 1431 1434 1440 1445 1450 1462 2874 2880 2907 2924 2936 2938 2946 2954 2964 2990 2998 3002 3012 3020 3041", "structure_Å": "Ta1 0.00 0.00 1.09; C2 1.83 1.62 3.67; H3 1.60 2.63 3.30; H4 2.44 1.71 4.58; H5 0.89 1.12 3.93; C6 2.61 0.83 2.61; C7 2.83 -0.61 3.06; H8 3.37 -1.18 2.29; H9 1.86 -1.12 3.25; H10 3.41 -0.65 4.00; C11 3.96 1.52 2.41; H12 4.52 1.53 3.36; H13 3.82 2.57 2.09; H14 4.58 1.00 1.67; N15 1.82 0.80 1.33; C16 -1.69 1.55 3.21; H17 -2.78 1.55 3.03; H18 -1.52 1.65 4.30; H19 -1.26 2.42 2.71; N20 -1.09 0.33 2.71; C21 -1.57 -0.87 3.39; H22 -1.12 -1.78 2.96; H23 -2.67 -0.98 3.27; H24 -1.32 -0.84 4.47; N25 -2.65 -1.36 0.40; Ta(s) -1.19 -1.04 -1.26; Ta(s) -1.59 2.27 -0.84; Ta(s) 2.14 -1.53 -0.87; N(s) -0.11 0.84 -0.80; Ta(s) 1.87 1.88 -0.43; N(s) 0.33 -1.79 0.19; Ta(s) -3.50 -3.23 -0.74; Ta(s) -3.83 -0.07 -0.47"}}, "notes": ["Whatever has over nine atoms other than H is in a wider cell than the rest. Each energy is taken against its own cell's clean slab."], "run_times": ["a search for a fragment's poses with the learned potential PET-MAD (193 atoms): 1,782 s on 16 vCPUs (Intel Xeon).", "a search for a step's saddles with the learned potential PET-MAD (193 atoms): 2,500 s on 16 vCPUs (Intel Xeon).", "rev-vdW-DF2 search for a saddle and its ends in our DFT code, with the learned potential PET-MAD choosing the steps (193 atoms): 9,980 s on 16 vCPUs (Intel Xeon).", "rev-vdW-DF2 relaxation of a slab in our DFT code (168 atoms): 202 s on 16 vCPUs (Intel Xeon).", "a run of our DFT code that needed more memory, 2 runs (168 to 193 atoms): 312 to 418 s each on 16 vCPUs (AMD EPYC).", "rev-vdW-DF2 single point on a slab in our DFT code, with a search for lower electronic states, 2 runs (168 to 193 atoms): 890 to 1,182 s each on 32 vCPUs (AMD EPYC).", "r²SCAN+rVV10 single point on a slab in our DFT code, with a search for lower electronic states, 2 runs (168 to 193 atoms): 1,000 to 1,025 s each on 16 vCPUs (Intel Xeon).", "optB88-vdW single point on a slab in our DFT code, with a search for lower electronic states, 2 runs (168 to 193 atoms): 496 to 533 s each on 16 vCPUs (Intel Xeon).", "RPBE single point on a slab in our DFT code, with a search for lower electronic states, 2 runs (168 to 193 atoms): 281 to 431 s each on 16 vCPUs (AMD EPYC, Intel Xeon).", "rev-vdW-DF2 single point on a slab in our DFT code, with a search for lower electronic states (168 atoms): 192 s on 16 vCPUs (AMD EPYC).", "searches for saddles and their ends with a learned potential, and not DFT (193 atoms): 39 s on one shared H100.", "rev-vdW-DF2 force constants of an adsorbate by finite differences in our DFT code, 5 runs (193 atoms): 3,324 to 11,005 s each on 16 vCPUs (AMD EPYC, Intel Xeon)."]}